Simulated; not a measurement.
{"material": "A free film of polar orthorhombic (Pca2₁) Hf0.5Zr0.5O2 with (100) faces, 6 layers of cations thick, in a 1×2 cell, at its crystal's own lattice, bare, doped with 1 × (1 Y for Hf and 1 interstitial H) in the cell", "series": ["A free film of polar orthorhombic (Pca2₁) Hf0.5Zr0.5O2 with (100) faces, 6 layers of cations thick, in a 1×2 cell, at its crystal's own lattice, bare, doped with 1 × (a dopant's neutral group) in the cell. What changes is the dopant.", "A free film of Hf0.5Zr0.5O2, 6 layers of cations thick, with 4 in each, at its crystal's own lattice, doped with 1 × (1 Y for Hf and 1 interstitial H) in the cell. What changes is the phase and its face.", "A free film of a compound in the phase polar orthorhombic (Pca2₁) with (100) faces, 6 layers of cations thick, in a 1×2 cell, at its crystal's own lattice, bare, doped with 1 × (1 Y for the host's cation and 1 interstitial H) in the cell. What changes is the compound."], "method": "Plane-wave PAW DFT in VASP 6.6.1, with static nuclei and a 600 eV cutoff, on a neutral periodic film of Zr12Hf11YO48H with 14 Å of vacuum and a dipole correction. It was cut from the crystal's r²SCAN+rVV10 structure (indexed on a cell of 5.248, 5.039 and 5.061 Å at 90.0°, 90.2° and 90.0°), with a face of 5.039 × 10.123 Å at 90.0°. Hf and Zr fill alternate planes, which cross the film. Energies are on a 2×1 k-mesh that is shifted off Γ. Levels are on a 2×1 one with Γ, which can miss a band's edge, and so are HSE06's energies, as differences from r²SCAN+rVV10's. One-shot HSE06 is HSE06's energy and levels on r²SCAN+rVV10's orbitals, without self-consistency. There is no vibrational energy, substrate or electrode. The cell has 24 cation sites, 4 in each layer, so the dopants aren't dilute. At each depth the learned potential PET-MAD, with an electrostatic term of ours, searched their sites and surroundings, from the undoped film's r²SCAN+rVV10 structure. The dopants stay in the named layers of cations, or for an anion beside them, and anything that only balances their charge may lie about a layer further. The middle is only 2 layers under a face's, so it isn't the bulk. It is both central layers, which dopants may share, so the sign of the vacuum's step there can depend on which the search took. A dopant may also take a Zr's place, and that Zr then takes a nearby Hf's in its layer. r²SCAN+rVV10 relaxed the lowest few, with every atom free and steps from PET-MAD, and the other functionals' values are single points on the lowest that keeps the phase, or failing that the lowest. Any in which an added atom has moved well over a layer from its depth is passed over. For the solution energy the undoped film takes up 1 cation of bixbyite Y2O3 and 0.5 H2O and gives off 1 cation of monoclinic HfO2, with molecules as free ones at 0 K. By our own mark, a doped film keeps its phase if the bonds of the half of its cations that lie furthest from the dopants are, as vectors, within 0.16 Å of the undoped film's on average.", "known_errors": ["r²SCAN+rVV10's segregation energies, against 4 estimated from annealed surfaces (Y in ZrO2 and Al2O3, Ca in MgO and Mg in Al2O3): 143% off on average (our mark is 50%), and 3 are too large in size; 4 of 4 have the right sign. This missed our marks. Their trends across dopants, and the solution energies, are unchecked.", "The crystals' ionisation energies in HSE06, one-shot or self-consistent, against 9 from photoemission on oxides and GaN: 7% off on average (our mark is 10%), and 3 are too large in size; the changes between them are 71% off (mark 50%), and 24 of 27 go the right way. This missed our marks.", "A search with twice the effort, from another seed, found a lower form, by over 0.05 eV a cell, in 3 of 35 of the dopants' depths that keep their phase. The largest gain was 1.05 eV a cell, or 70% of their mean solution energy.", "In PBEsol, Quantum ESPRESSO's energies for each area differ from VASP's by 1.1% on average, in 82 of our bare films.", "On average over the 306 of our bare Hf0.5Zr0.5O2 films that had both, one-shot HSE06 differs from self-consistent HSE06 by 0.2% in the energy for each area, +0.05 eV (+0.6%) in the ionisation energy and +0.13 eV (+2.4%) in the gap.", "A dopant's own empty level may be further off. One-shot gaps are wider than self-consistent ones by 10% in TiO2, 32% in CeO2, and within 5% of them in our other compounds that had both.", "A doped film often has several nearly tied forms, and which is lowest can change the vacuum's step by 1 eV, or as much as its whole size."], "doubts": ["Some of these results are doubtful; see the notes after them."], "thickness_at_the_crystal's_density_nm": 1.57, "segregation_energy_eV_per_Y": {"about": "The film's energy with the dopants there, over that with them in its middle.", "in the top layer": {"r²SCAN+rVV10": -1.656, "r²SCAN": -1.58, "PBEsol": -1.493, "LDA": -1.548, "one-shot HSE06": -1.595, "methods_agree_on_the_sign": "yes"}, "in the second layer": {"r²SCAN+rVV10": -0.304, "r²SCAN": -0.25, "PBEsol": -0.357, "LDA": -0.485, "one-shot HSE06": -0.289, "methods_agree_on_the_sign": "yes"}}, "about_the_edges": "Against the vacuum beside each face. The film's own edges are its last filled and first empty levels, wherever in the film they lie.", "the_undoped_film's_own_edges_eV": {"r²SCAN+rVV10": {"top": {"ionisation_energy": 7.39, "electron_affinity": 3.5}, "bottom": {"ionisation_energy": 7.58, "electron_affinity": 3.69}, "gap": 3.89}, "one-shot HSE06": {"top": {"ionisation_energy": 8.16, "electron_affinity": 3.04}, "bottom": {"ionisation_energy": 8.35, "electron_affinity": 3.23}, "gap": 5.12}}, "about_the_sites": "Coordinations are Hoppe's effective ones, with their weighted bond lengths, and charges are Bader's.", "with_the_dopants": {"in the top layer": {"search": "PET-MAD relaxed 575 starts, of which 21 left the phase, and r²SCAN+rVV10 relaxed 4. Of PET-MAD's starts, 3 came from the forms that like dopants or hosts take. The others ended -0.20 (out of the phase), +0.01 and +0.02 eV from this one.", "r²SCAN+rVV10_change_in_the_bonds_far_from_them_A": 0.0, "that_change_in_each_layer_from_the_top_A": [0.18, 0.08, 0.02, 0.0, 0.0, 0.0], "solution_energy_eV_per_Y": {"r²SCAN+rVV10": -1.503, "r²SCAN": -1.366, "PBEsol": -1.332, "LDA": -1.627, "one-shot HSE06": -1.313, "methods_agree_on_the_sign": "yes"}, "change_from_the_undoped_film_in_the_top's_vacuum_over_the_bottom's_eV": {"r²SCAN+rVV10": -1.24, "r²SCAN": -1.24, "PBEsol": -1.21, "LDA": -1.23}, "the_film's_own_edges_eV": {"r²SCAN+rVV10": {"top": {"ionisation_energy": 6.15, "electron_affinity": 2.1}, "bottom": {"ionisation_energy": 7.59, "electron_affinity": 3.54}, "gap": 4.05}, "one-shot HSE06": {"top": {"ionisation_energy": 6.92, "electron_affinity": 1.67}, "bottom": {"ionisation_energy": 8.36, "electron_affinity": 3.11}, "gap": 5.25}}, "r²SCAN+rVV10_sites": [{"what": "Y", "depth_under_the_top_layer_A": -0.25, "coordination": 4.2, "bond_A": 2.183, "bader_charge_e": 2.24}, {"what": "H", "depth_under_the_top_layer_A": -2.17, "distances_to_those_before_A": [3.01]}]}, "in the second layer": {"search": "PET-MAD relaxed 581 starts, of which 56 left the phase, and r²SCAN+rVV10 relaxed 7. Of PET-MAD's starts, 9 came from the forms that like dopants or hosts take. The others ended -0.79 (with the H out of this depth), -0.67 (with the H out of this depth), -0.65 (with the H out of this depth), -0.65 (with the H out of this depth), +0.25 and +0.25 eV from this one.", "r²SCAN+rVV10_change_in_the_bonds_far_from_them_A": 0.01, "that_change_in_each_layer_from_the_top_A": [0.27, 0.15, 0.05, 0.01, 0.01, 0.0], "solution_energy_eV_per_Y": {"r²SCAN+rVV10": -0.152, "r²SCAN": -0.036, "PBEsol": -0.196, "LDA": -0.564, "one-shot HSE06": -0.006, "methods_agree_on_the_sign": "too close to tell"}, "change_from_the_undoped_film_in_the_top's_vacuum_over_the_bottom's_eV": {"r²SCAN+rVV10": -0.62, "r²SCAN": -0.62, "PBEsol": -0.56, "LDA": -0.55}, "the_film's_own_edges_eV": {"r²SCAN+rVV10": {"top": {"ionisation_energy": 6.77, "electron_affinity": 3.45}, "bottom": {"ionisation_energy": 7.58, "electron_affinity": 4.26}, "gap": 3.32}, "one-shot HSE06": {"top": {"ionisation_energy": 7.54, "electron_affinity": 3.0}, "bottom": {"ionisation_energy": 8.35, "electron_affinity": 3.81}, "gap": 4.54}}, "r²SCAN+rVV10_sites": [{"what": "Y", "depth_under_the_top_layer_A": 2.71, "coordination": 7.1, "bond_A": 2.282, "bader_charge_e": 2.25}, {"what": "H", "depth_under_the_top_layer_A": 0.36, "distances_to_those_before_A": [4.78]}]}, "in the middle": {"search": "PET-MAD relaxed 576 starts, of which 99 left the phase, and r²SCAN+rVV10 relaxed 5. Of PET-MAD's starts, 4 came from the forms that like dopants or hosts take. The others ended -0.19 (out of the phase), +0.04, +0.04 and +0.07 eV from this one.", "r²SCAN+rVV10_change_in_the_bonds_far_from_them_A": 0.05, "that_change_in_each_layer_from_the_top_A": [0.01, 0.02, 0.06, 0.19, 0.24, 0.17], "solution_energy_eV_per_Y": {"r²SCAN+rVV10": 0.153, "r²SCAN": 0.214, "PBEsol": 0.161, "LDA": -0.08, "one-shot HSE06": 0.282, "methods_agree_on_the_sign": "no"}, "change_from_the_undoped_film_in_the_top's_vacuum_over_the_bottom's_eV": {"r²SCAN+rVV10": 0.3, "r²SCAN": 0.3, "PBEsol": 0.28, "LDA": 0.28}, "the_film's_own_edges_eV": {"r²SCAN+rVV10": {"top": {"ionisation_energy": 7.64, "electron_affinity": 3.49}, "bottom": {"ionisation_energy": 7.54, "electron_affinity": 3.39}, "gap": 4.15}, "one-shot HSE06": {"top": {"ionisation_energy": 8.41, "electron_affinity": 3.03}, "bottom": {"ionisation_energy": 8.31, "electron_affinity": 2.93}, "gap": 5.38}}, "r²SCAN+rVV10_sites": [{"what": "Y", "depth_under_the_top_layer_A": 8.15, "coordination": 6.7, "bond_A": 2.277, "bader_charge_e": 2.25}, {"what": "H", "depth_under_the_top_layer_A": 10.64, "distances_to_those_before_A": [2.56]}]}}, "r²SCAN+rVV10_structure_with_the_dopants_in_the_top_layer": {"cell_A": [[5.039, 0.0, 0.0], [0.0, 10.123, 0.0], [0.0, 0.0, 30.4]], "fractional_positions": {"H": "0.5089 0.9367 0.7699", "O": "0.5168 0.9629 0.7395; 0.4631 0.4845 0.7323; 0.9373 0.2536 0.7318; 0.0257 0.7515 0.7279; 0.9393 0.5225 0.6726; 0.9579 0.0147 0.6719; 0.4914 0.7336 0.6646; 0.4739 0.2404 0.6624; 0.4857 0.9838 0.6498; 0.4592 0.4923 0.6461; 0.9543 0.2737 0.6390; 0.9693 0.7663 0.6377; 0.0580 0.0352 0.5866; 0.0526 0.5295 0.5854; 0.5322 0.7386 0.5750; 0.5363 0.2362 0.5741; 0.5336 0.9891 0.5635; 0.5325 0.4894 0.5623; 0.0620 0.7849 0.5494; 0.0639 0.2836 0.5487; 0.9412 0.0380 0.4999; 0.9415 0.5381 0.4995; 0.4673 0.7385 0.4872; 0.4669 0.2385 0.4868; 0.4673 0.9903 0.4768; 0.4672 0.4903 0.4764; 0.9362 0.7874 0.4620; 0.9360 0.2874 0.4617; 0.0583 0.0388 0.4130; 0.0572 0.5386 0.4127; 0.5317 0.7402 0.4008; 0.5323 0.2401 0.4007; 0.5308 0.9915 0.3886; 0.5301 0.4916 0.3883; 0.0614 0.7861 0.3754; 0.0617 0.2859 0.3752; 0.9527 0.0325 0.3251; 0.9530 0.5324 0.3249; 0.4807 0.7401 0.3158; 0.4805 0.2401 0.3157; 0.4777 0.9910 0.2973; 0.4780 0.4910 0.2971; 0.9587 0.7742 0.2888; 0.9583 0.2743 0.2887; 0.9975 0.0056 0.2355; 0.9977 0.5057 0.2353; 0.4931 0.7375 0.2302; 0.4927 0.2372 0.2301", "Y": "0.2414 0.1221 0.7066", "Hf": "0.2518 0.6100 0.6982; 0.7351 0.1121 0.6181; 0.7340 0.6086 0.6151; 0.2644 0.6128 0.5300; 0.2682 0.1120 0.5298; 0.7338 0.1145 0.4431; 0.7334 0.6145 0.4431; 0.2644 0.1170 0.3558; 0.2637 0.6171 0.3557; 0.7394 0.1218 0.2669; 0.7398 0.6218 0.2668", "Zr": "0.7213 0.3701 0.6961; 0.7678 0.8562 0.6932; 0.2674 0.8681 0.6076; 0.2605 0.3584 0.6067; 0.7384 0.8637 0.5200; 0.7380 0.3635 0.5197; 0.2634 0.8648 0.4331; 0.2634 0.3649 0.4329; 0.7406 0.8667 0.3462; 0.7407 0.3667 0.3461; 0.2548 0.8666 0.2597; 0.2547 0.3666 0.2596"}}, "notes_on_the_results": {"doubts": ["The film with the dopants in the top layer is only metastable. Another, in which the bonds far from them change by 0.44 Å, lies 0.20 eV a cell lower in r²SCAN+rVV10. No barrier towards the lower film was calculated, so this one may only rest on a shoulder on the way there.", "Another start with the dopants in the second layer ended 0.79 eV a cell lower in r²SCAN+rVV10, but isn't counted, since the H moved well over a layer from that depth.", "The film with the dopants in the middle is only metastable. Another, in which the bonds far from them change by 0.48 Å, lies 0.19 eV a cell lower in r²SCAN+rVV10. No barrier towards the lower film was calculated, so this one may only rest on a shoulder on the way there.", "With the dopants in the second layer, the H has ended at the top face, so the values there include its own segregation.", "The undoped film may have such a lower form too, whether or not its own record has found one, so this doesn't show that the dopants cause it."]}, "run_times": ["a crystal's r²SCAN+rVV10 relaxation in VASP, with steps from PET-MAD, 2 runs (12 atoms): 281 to 473 s each on 16 vCPUs (AMD EPYC, Intel Xeon).", "a search of the faces with the learned potential PET-MAD, 4 runs (36 to 72 atoms): 195 to 496 s each on 16 vCPUs (AMD EPYC, Intel Xeon).", "a film's r²SCAN+rVV10 relaxation in VASP, with steps from PET-MAD, 25 runs (36 to 73 atoms): 598 to 2,459 s each on 16 vCPUs (AMD EPYC, Intel Xeon).", "a search of the dopants' sites with the learned potential PET-MAD, 12 runs (73 atoms): 242 to 474 s each on 32 vCPUs (AMD EPYC, Intel Xeon).", "a search of the dopants' sites with the learned potential PET-MAD, 5 runs (73 atoms): 30 to 161 s each on 8 vCPUs (AMD EPYC, Intel Xeon).", "a film's single points in VASP, in r²SCAN+rVV10, r²SCAN, PBEsol and the LDA, with Bader's charges by critic2, 4 runs (72 to 73 atoms): 1,424 to 2,188 s each on 16 vCPUs (AMD EPYC, Intel Xeon).", "a film's one-shot HSE06 single point in VASP, after one in r²SCAN+rVV10, 4 runs (72 to 73 atoms): 826 to 1,021 s each on 16 vCPUs (AMD EPYC, Intel Xeon).", "a crystal's single points in VASP, in r²SCAN+rVV10, r²SCAN, PBEsol and the LDA, with Bader's charges by critic2 (24 atoms): 302 s on 8 vCPUs (AMD EPYC).", "a crystal's one-shot HSE06 single point in VASP, after one in r²SCAN+rVV10, 2 runs (24 to 40 atoms): 170 to 751 s each on 16 vCPUs (AMD EPYC).", "a crystal's r²SCAN+rVV10 relaxation in VASP, with steps from PET-MAD (40 atoms): 1,171 s on 32 vCPUs (AMD EPYC).", "a crystal's single points in VASP, in r²SCAN+rVV10, r²SCAN, PBEsol and the LDA, with Bader's charges by critic2 (40 atoms): 1,337 s on 32 vCPUs (AMD EPYC).", "a crystal's single points in VASP, in r²SCAN+rVV10, r²SCAN, PBEsol and the LDA, with Bader's charges by critic2 (12 atoms): 176 s on 16 vCPUs (AMD EPYC).", "a crystal's one-shot HSE06 single point in VASP, after one in r²SCAN+rVV10 (12 atoms): 135 s on 8 vCPUs (AMD EPYC).", "a molecule's r²SCAN+rVV10 relaxation in VASP, and its single points in the other functionals (3 atoms): 457 s on 16 vCPUs (AMD EPYC)."]}